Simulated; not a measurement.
{"material": "P6₃/mmc PdTe(0001) on Pnnm CuSe₂(010)", "family": "joints between two conductors", "design": {"substrate": "CuSe2", "film": "PdTe", "fit": 1}, "method": "One abrupt interface between two stoichiometric slabs in vacuum, at 0 K, with the film strained to the substrate. Indices are on the axes of each space group's standard setting. Each crystal was relaxed beforehand in r²SCAN+rVV10 in VASP. The learned potential PET-MAD ranked its faces and endings, and with D3 chose the arrangement, and but for magnetic metals and some other magnets set the film's thinning and inner displacements and each slab's far face, which DFT holds as they are. r²SCAN+rVV10 in our DFT code (PAW, 480 eV, dipole correction) relaxed up to 6 Å on each side of the interface, and the same atoms of each slab alone, for up to three pairs of endings. The values are those of the pair with the highest work of separation less the cost of its two cuts, which is the potential's less what the bare slabs gain in DFT.", "check_against_measurements": {"summary": "The works were compared with published values for 30 pairs. The 6 pairs of solid elements, whose values rest on estimated surface energies, were 0.27 J/m² off (root mean square), but the 24 of a metal on a carbide, nitride or boride, mostly measured as liquid drops and then raised by 28% (the median by which the solid metals' calculated surface energies exceed their liquids' measured surface tensions), were 1.3 J/m² too high on average, and their differences hardly beat predicting none (1.15 against 1.26 J/m²). The work functions of 41 faces, nearly all of elements, were 0.31 eV off, and 0.11 eV too low on average. Works between other compounds, and the distance, are unchecked. About a fifth of the library was added after this comparison: most of its magnets, ordered alloys and semimetals, every crystal of over 24 atoms, and those with Pr, Nd or a noble gas.", "properties": {"work of separation": {"bar": "missed, with an error in a change of 1.18 J/m², against a bar of 0.45 and 1.44 for predicting no change", "least_change_taken_as_resolved": "1.45 J/m²"}, "contact potential": {"bar": "missed, with an error in a change of 0.41 eV, against a bar of 0.30 and 0.82 for predicting no change", "least_change_taken_as_resolved": "0.45 eV"}}}, "warnings": ["Nothing tests how far the two crystals would react in time, or whether this interface could be grown. Other faces, endings or oxygen contents can give very different values."], "caution": "Some of these results are doubtful; see the notes after them.", "substrate": {"formula": "CuSe2", "space_group": "Pnnm", "lattice_lengths_A": [5.006, 6.195, 3.737], "face": "(010)", "cells_in_the_ending": 1, "outer_planes_before_relaxing": "Se, Cu at 0.7 Å, Se at 1.4 Å", "on_the_relaxed_bare_face": "each element's outermost atom lies at a depth of 0.0 Å for Se and 0.9 Å for Cu", "bare_work_function_eV": 5.21}, "film": {"formula": "PdTe", "space_group": "P6_3/mmc", "lattice_lengths_A": [4.17, 4.17, 5.708], "face": "(0001)", "cells_in_the_ending": 1, "outer_planes_before_relaxing": "Pd, Te at 1.4 Å, Pd at 2.9 Å", "on_the_relaxed_bare_face": "each element's outermost atom lies at a depth of 0.0 Å for Te and 0.3 Å for Pd", "note": "The lattice lengths are the unstrained crystal's, and the bare levels the strained film's.", "bare_work_function_eV": 4.88}, "fit": "5 cells of PdTe(0001) on 4 of CuSe₂(010), with [1-100] along [001], in 74.8 Å² and 98 atoms; the film is strained by +3.5% and −4.0% in the plane and +1.0% along its normal", "values": {"work_of_separation_J_per_m2": 0.66, "shortest_distance_across_A": 2.5, "contact_potential_eV": -0.33}, "standard_errors": {}, "definitions": {"work_of_separation_J_per_m2": "The energy to part the interface into two relaxed slabs, with the film still strained.", "shortest_distance_across_A": "The shortest distance between an atom of the substrate and one of the film.", "contact_potential_eV": "The film's work function less the substrate's, on the bare faces that join."}, "search": ["the learned potential PET-MAD, with D3's dispersion, relaxed 32 placings of 2 pairs of endings, and has a work of separation of 0.71 J/m² for this one", "CuSe₂ ends, before relaxing and in one cell of its face, in Se, Cu at 0.7 Å, Se at 1.4 Å", "PdTe ends, before relaxing and in one cell of its face, in Pd, Te at 1.4 Å, Pd at 2.9 Å"], "other_endings": ["in the same DFT with PdTe ending in Te, Pd at 1.4 Å, Te at 2.9 Å, which ranks 0.25 J/m² behind: contact potential −0.30 eV and work of separation 0.47 J/m², with a bare work function of 4.91 eV for PdTe and Te–Se nearest across (its joined cell's furthest atom, of Te, moved 0.26 Å)"], "bonding": "shortest distance across 2.50 Å (Pd–Se, the film's atom first); contacts within 1.17 times their covalent radii and 0.7 Å of both atoms' shortest: Pd–Se 13.4 per nm² at 2.50–3.03 Å, Pd–Cu 4.0 per nm² at 2.68–2.74 Å", "structure": {"cell_A": [[-7.474, 0.0, 0.0], [-3.737, -10.012, 0.0], [0.0, 0.0, 38.4]], "symbols": "Se Cu Se Se Cu Se Se Cu Se Se Cu Se Se Cu Se Se Cu Se Se Cu Se Se Cu Se Se Cu Se Se Cu Se Se Cu Se Se Cu Se Se Cu Se Se Cu Se Se Cu Se Se Cu Se Te Pd Te Pd Te Pd Te Pd Te Pd Te Pd Te Pd Te Pd Te Pd Te Pd Te Pd Te Pd Te Pd Te Pd Te Pd Te Pd Te Pd Te Pd Te Pd Te Pd Te Pd Te Pd Te Pd Te Pd Te Pd", "substrate_atoms": 48, "positions_from_the_learned_potential_A": [[-7.48, -1.09, 6.68], [-5.61, -2.45, 7.59], [-7.48, -4.12, 7.95], [-5.61, -1.54, 9.87], [-7.48, -4.99, 10.5], [-5.61, -3.44, 11.23], [-7.51, -0.97, 12.89], [-5.61, -2.51, 13.64], [-7.45, -4.08, 14.42], [-5.67, -1.5, 15.96], [-7.57, -5.33, 16.56], [-5.15, -3.2, 17.56], [-3.75, -1.09, 6.68], [-1.88, -2.45, 7.59], [-3.74, -4.12, 7.95], [-1.87, -1.54, 9.87], [-3.74, -4.99, 10.5], [-1.87, -3.44, 11.23], [-3.74, -0.95, 12.88], [-1.88, -2.5, 13.68], [-3.73, -4.1, 14.34], [-2.08, -1.78, 16.12], [-3.83, -5.14, 16.56], [-1.88, -4.06, 17.85], [-7.48, -6.1, 6.68], [-5.61, -7.46, 7.59], [-7.48, -9.12, 7.95], [-5.61, -6.54, 9.87], [-7.48, -9.99, 10.5], [-5.61, -8.45, 11.23], [-7.46, -5.91, 12.95], [-5.6, -7.48, 13.66], [-7.46, -9.05, 14.23], [-5.63, -6.66, 16.11], [-3.73, -0.05, 16.44], [-5.52, -8.79, 17.38], [-3.75, -6.1, 6.68], [-9.35, -7.46, 7.59], [-3.74, -9.12, 7.95], [-9.35, -6.54, 9.87], [-3.74, -9.99, 10.5], [-9.35, -8.45, 11.23], [-3.75, -5.96, 12.91], [-9.33, -7.52, 13.58], [-3.74, -9.1, 14.3], [-9.47, -6.7, 15.95], [-0.21, -0.36, 16.33], [-8.93, -8.39, 17.58], [-1.02, -1.89, 31.72], [-10.92, -9.9, 30.46], [-5.9, -9.9, 29.03], [-10.88, -9.9, 27.56], [-0.96, -1.89, 26.13], [-10.91, -9.9, 24.69], [-5.88, -9.93, 23.19], [-10.9, -9.92, 21.71], [-0.78, -1.7, 19.97], [-10.79, -9.59, 18.81], [-4.75, -3.9, 31.72], [-3.45, -1.89, 30.46], [-5.9, -1.89, 29.03], [-3.41, -1.89, 27.56], [-4.7, -3.89, 26.13], [-3.44, -1.89, 24.69], [-5.94, -1.86, 23.24], [-3.44, -1.88, 21.78], [-4.75, -3.95, 20.57], [-3.2, -2.04, 18.88], [-4.75, -7.9, 31.72], [-3.45, -5.9, 30.46], [-5.9, -5.9, 29.03], [-3.41, -5.89, 27.56], [-4.7, -7.89, 26.13], [-3.44, -5.89, 24.69], [-5.96, -5.9, 23.3], [-3.53, -5.89, 21.95], [-4.66, -7.75, 20.39], [-3.26, -5.76, 19.13], [-8.49, -5.9, 31.72], [-7.18, -3.9, 30.46], [-2.16, -3.9, 29.03], [-7.14, -3.89, 27.56], [-8.44, -5.89, 26.13], [-7.18, -3.89, 24.69], [-2.16, -3.84, 23.22], [-7.23, -3.8, 21.81], [-8.39, -5.87, 20.46], [-7.02, -4.15, 18.95], [-8.49, -9.9, 31.72], [-7.18, -7.9, 30.46], [-9.64, -7.9, 29.03], [-7.14, -7.89, 27.56], [-8.44, -9.9, 26.13], [-7.18, -7.89, 24.69], [-9.65, -7.93, 23.23], [-7.19, -7.95, 21.83], [-8.34, -10.0, 20.26], [-6.97, -7.59, 19.04]], "relaxed_positions_A": [[-7.48, -1.09, 6.68], [-5.61, -2.45, 7.59], [-7.48, -4.12, 7.95], [-5.61, -1.54, 9.87], [-7.48, -4.99, 10.5], [-5.61, -3.44, 11.23], [-7.52, -0.96, 12.92], [-5.6, -2.49, 13.63], [-7.43, -4.05, 14.43], [-5.64, -1.47, 15.98], [-7.56, -5.25, 16.57], [-5.15, -3.2, 17.57], [-3.75, -1.09, 6.68], [-1.88, -2.45, 7.59], [-3.74, -4.12, 7.95], [-1.87, -1.54, 9.87], [-3.74, -4.99, 10.5], [-1.87, -3.44, 11.23], [-3.74, -0.95, 12.91], [-1.88, -2.5, 13.69], [-3.72, -4.09, 14.34], [-2.08, -1.79, 16.16], [-3.78, -5.14, 16.57], [-1.92, -4.09, 17.9], [-7.48, -6.1, 6.68], [-5.61, -7.46, 7.59], [-7.48, -9.12, 7.95], [-5.61, -6.54, 9.87], [-7.48, -9.99, 10.5], [-5.61, -8.45, 11.23], [-7.46, -5.89, 12.97], [-5.6, -7.46, 13.67], [-7.45, -9.04, 14.24], [-5.62, -6.64, 16.18], [-3.71, -0.04, 16.47], [-5.51, -8.8, 17.41], [-3.75, -6.1, 6.68], [-9.35, -7.46, 7.59], [-3.74, -9.12, 7.95], [-9.35, -6.54, 9.87], [-3.74, -9.99, 10.5], [-9.35, -8.45, 11.23], [-3.75, -5.96, 12.92], [-9.32, -7.51, 13.57], [-3.74, -9.08, 14.3], [-9.43, -6.7, 15.94], [-0.2, -0.36, 16.33], [-8.94, -8.36, 17.63], [-1.07, -1.88, 31.73], [-10.98, -9.89, 30.47], [-5.96, -9.89, 29.04], [-10.94, -9.88, 27.57], [-1.02, -1.87, 26.14], [-10.97, -9.88, 24.7], [-5.91, -9.92, 23.27], [-10.95, -9.93, 21.77], [-0.77, -1.72, 20.01], [-10.81, -9.6, 18.83], [-4.81, -3.88, 31.73], [-3.5, -1.88, 30.47], [-5.96, -1.88, 29.04], [-3.46, -1.87, 27.57], [-4.76, -3.88, 26.14], [-3.49, -1.87, 24.7], [-5.96, -1.86, 23.28], [-3.42, -1.87, 21.81], [-4.74, -3.95, 20.59], [-3.21, -2.06, 18.95], [-4.81, -7.89, 31.73], [-3.5, -5.89, 30.47], [-5.96, -5.89, 29.04], [-3.46, -5.88, 27.57], [-4.76, -7.88, 26.14], [-3.49, -5.88, 24.7], [-5.98, -5.89, 23.34], [-3.55, -5.9, 21.96], [-4.66, -7.77, 20.43], [-3.24, -5.82, 19.16], [-8.55, -5.89, 31.73], [-7.24, -3.88, 30.47], [-2.22, -3.88, 29.04], [-7.2, -3.88, 27.57], [-8.49, -5.88, 26.14], [-7.23, -3.88, 24.7], [-2.19, -3.84, 23.27], [-7.25, -3.78, 21.83], [-8.37, -5.88, 20.48], [-6.98, -4.17, 18.97], [-8.55, -9.89, 31.73], [-7.24, -7.89, 30.47], [-9.69, -7.89, 29.04], [-7.2, -7.88, 27.57], [-8.49, -9.88, 26.14], [-7.23, -7.88, 24.7], [-9.67, -7.92, 23.29], [-7.22, -7.97, 21.86], [-8.36, -10.02, 20.29], [-6.95, -7.62, 19.1]], "largest_force_eV_per_A": 0.013}, "notes_on_the_results": {"warnings": ["Alone, the slab of PdTe has rearranged, moving an atom of Pd by 3.0 Å. Its bare levels are that slab's, and the work is measured against it."]}, "run_times": ["structure search with the learned potential PET-MAD and D3 (98 atoms): 229 s on 16 vCPUs (AMD EPYC).", "r²SCAN+rVV10 relaxation of a slab in our DFT code, 5 runs (48 to 98 atoms): 46 to 393 s each on 16 vCPUs (AMD EPYC, Intel Xeon).", "r²SCAN+rVV10 single point of a slab in our DFT code, 5 runs (48 to 98 atoms): 69 to 529 s each on 16 vCPUs (AMD EPYC, Intel Xeon)."]}